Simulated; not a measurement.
{"formula": "Y4Ni4Ga", "space_group": "C2/m", "property": "optical response and colour of a metal", "method": {"name": "r²SCAN", "program": "dft", "known_error": "In our tests on 21 metals, its reflectance near 633 nm missed the measured one by 4 percentage points in the median, but by 19 to 28 in copper, TiN and AuAl₂, and in an earlier test by 38 in VN."}, "notes": ["The spectrum is that of independent particles, without local fields or spin–orbit coupling. The free electrons' damping isn't calculated, but taken as 0.1 eV. The transitions between bands are smeared by 0.1 eV, and their lifetimes, which would smooth peaks and dips, are left out.", "A reflectance is a flat surface's at normal incidence, and the colour is that of its mirror reflection in daylight. They and ε are means over polarisations. The film is free-standing and has that mean ε, and the sunlight is AM1.5G. The sphere is far smaller than the wavelength, and a value for a range is a mean over photon energy.", "The lowest plasmon is taken as the first energy at which ε₁ rises through zero with an ε₂ under 2, or under 5 if that zero is sharp. The strongest peak of energy loss can lie far higher. Over 8 eV ε₁ often grazes zero, so the plasmon can be many eV wide, and another zero could have counted. Its energy hasn't been tested against measurement."], "structure": {"cell": {"a": 9.898, "b": 4.023, "c": 9.144, "beta": 108.34}, "sites": [["Y", "4i", 0.1076, 0, 0.3815], ["Y", "4i", 0.2392, 0, 0.8405], ["Ni", "4i", 0.4029, 0, 0.3784], ["Ni", "4i", 0.4633, 0, 0.1349], ["Ga", "2a", 0, 0, 0]], "relaxed_in": "r²SCAN", "starting_structure": "a guess, made by putting other elements into another crystal's structure, and relaxing or resizing it with learned potentials"}, "values": {"unscreened_plasma_energy_of_free_electrons_eV": 3.27, "least_unscreened_plasma_energy_over_polarisations_eV": 2.58, "polarisation_of_plasmon_and_onset": "in the direction in which the crystal conducts best", "lowest_plasmon_eV": 13.69, "interband_onset_eV": null, "reflectance_percent": {"450 nm": 54, "550 nm": 55, "633 nm": 57, "650 nm": 57}, "permittivity_at_633_nm": {"ε1": -3.2, "ε2": 19}, "interband_ε2": {"0.5 eV": 84, "0.75 eV": 56, "1 eV": 37, "1.25 eV": 24, "1.5 eV": 20, "2 eV": 18, "3 eV": 11, "5 eV": 5.5}, "plasmonic_quality_−ε1/ε2_at_633_nm": 0.17, "colour_CIELAB": {"L*": 79, "a*": 0, "b*": 2, "C*": 2}, "sunlight_absorbed_by_an_opaque_piece_percent": 39, "daylight_through_a_10_nm_film_percent": 26, "width_of_hyperbolic_range_eV": 0.0, "absorption_of_a_small_sphere_in_water_um2_per_um3": {"400 to 700 nm": 18, "700 to 1350 nm": 5.8}, "mean_interband_ε2_from_800_to_2500_nm": 41}, "ground_state": {"method": "r²SCAN", "program": "dft", "energy_above_hull_meV_per_atom": 13, "magnetic_order": "none"}, "notes_on_the_results": {"notes": ["The free electrons' plasma energy is 3.27 eV (4.3 along b, 2.7 nearly perpendicular to the ab plane and 2.6 at 9° from a). The plasmon is given for light polarised in the direction in which the crystal conducts best. With the transitions between bands, the lowest plasmon lies at 13.69 eV, where that polarisation's ε₁ rises through zero and ε₂, with the free electrons' part, is 0.55.", "For light polarised in the direction in which the crystal conducts best, the ε₂ of the transitions between bands is already over 1 at 0.3 eV, the lowest energy that is looked at, so no onset is given. A clear window, in which it stays under 1 just above the plasmon, is looked for only where the plasmon lies under 5 eV.", "At 633 nm, by axis, ε is −5.7 + 19i nearly perpendicular to the ab plane, −5.4 + 15i along b and 1.4 + 22i at 4° from a. Depending on the polarisation, the reflectance runs from 54 to 59%, a contrast of 5 points.", "The absorption of a small sphere of it in water has no strong, clear peak between 0.5 and 5 eV, but rises to 84 μm² per μm³ by 5 eV. The sphere's plasmon needs ε₁ near −3.5 and a small ε₂.", "From 1.55 eV to 2.17 eV, ε₁ is negative for one polarisation and positive for another, and that is the widest of several such stretches. But to count as hyperbolic it has to be larger in size than ε₂ in both, and no such range is 0.05 eV wide. Within that stretch it comes nearest at 1.76 eV, where ε is −6.3 + 17i along b and 4.2 + 21i at 17° from a."]}, "run_times": {"this_property": ["r²SCAN single point with independent-particle optics (9 atoms, 384 k-points, 192-point k-mesh for the optics, 158 bands, k·p interpolation between the k-points): 2.8 min on 4 vCPUs (AMD EPYC)."]}}